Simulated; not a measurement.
{"formula": "Y3Pd3InAl2", "space_group": "Amm2", "property": "surface energy and work function", "of": {"face": "(0 1 0)", "terminations": ["Pd, with Y at 0.47 Å beneath it as cut", "Al, with YPdIn at 1.52 Å beneath it as cut"]}, "method": {"name": "r²SCAN on a slab", "program": "dft", "known_error": "In our r²SCAN tests, work functions were 0.2 eV too low on average and up to 0.7 (37 faces of 16 crystals), and five elements' mean surface energies within 21% of measurement; compounds' are untested."}, "notes": ["The surface stress is rough: in our test on one face of a metal, it went from 0.8 to 1.9 N/m with the mesh and the thickness.", "The cut breaks 13.6 Y–Al (3.18 to 3.33 Å), 10.2 Y–Pd (2.99 to 3.13 Å), 6.8 Pd–Al (2.79 to 2.83 Å), 6.8 Y–In (3.30 Å) and 3.4 Pd–In (2.90 Å) bonds per nm², for the two new faces together.", "The slab's two sides differ, so its energy and stress are their means, and any pair of numbers is in the order of the terminations.", "The slab is bare and stoichiometric. A learned potential (PET-OMat) chose its cut and starting positions, from which r²SCAN relaxed it, with its middle held. A reconstruction may have been missed, and no other thickness was tried."], "caution": "Some of these results are doubtful; see the notes after them.", "values": {"mean_surface_energy_J_per_m2": 1.37, "work_function_eV": [3.55, 4.07], "mean_tensile_surface_stress_averaged_over_directions_N_per_m": 0.5, "outer_atoms_move_out_from_slab_middle_A": [{"Pd": -0.19}, {"Al": -0.35}]}, "structure": {"cell": {"a": 3.949, "b": 12.589, "c": 7.431}, "sites": [["Y", "2a", 0, 0, 0], ["Y", "4d", 0, 0.2087, 0.3821], ["Pd", "2a", 0, 0, 0.6106], ["Pd", "4e", 0.5, 0.1713, 0.082], ["In", "2b", 0.5, 0, 0.3436], ["Al", "4e", 0.5, 0.1208, 0.7114]], "relaxed_in": "r²SCAN", "starting_structure": "a calculated one, made by putting other elements into a structure from the Materials Project or the Crystallography Open Database and relaxing it with the learned potential PET-OMat", "slab": {"atoms": 18, "thickness_A": 12.6, "surface_cell": {"a": 3.95, "b": 7.43, "gamma": 90.0}}}, "ground_state": {"method": "r²SCAN", "program": "dft", "energy_above_hull_meV_per_atom": 12, "magnetic_order": "none"}, "notes_on_the_results": {"notes": ["The final run, on a finer mesh than the relaxation's, leaves forces of up to 0.09 eV/Å, so the moves are rough.", "Another cut of this face gives 1.41 J/m², as the mean of its two sides.", "Another cut of this face gives 1.47 J/m²."]}, "run_times": {"this_property": ["The learned potential PET-OMat, first guess at the structure, which DFT may not use (9 atoms): 7 s on 4 vCPUs (Intel Xeon).", "The learned potential PET-OMat, screening and relaxations of candidate slabs, 3 runs (at most 112 atoms): from 40 s (1 face) to 4.2 min (12 faces) on 16 vCPUs, summing to 5.5 min.", "r²SCAN relaxation in a fixed cell, 6 runs (cell with vacuum, 5 steps): from 20 s (18 atoms, 50 k-points) to 95 s (36 atoms, 30 k-points) on 16 vCPUs, summing to 4.3 min.", "r²SCAN single point, 11 runs: from 19 s (9 atoms, 1,232 k-points) to 1.9 min (18 atoms, 112 k-points, cell with vacuum) on 16 vCPUs, summing to 11 min.", "Together these used 5.5 vCPU-hours.", "These runs were for 6 cuts of its faces together."]}}